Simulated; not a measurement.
{"formula": "Ba3In4Bi2", "space_group": "C2/m", "property": "plasma frequency and Fermi velocity", "method": {"name": "r²SCAN+rVV10", "program": "The DFT code and BoltzTraP2 26.3.1", "known_error": "In our tests on 28 metals, its plasma frequencies missed the measured ones by 13% in the median and were mostly too high, most of all in the magnets Fe and FeSn, at 1.7 and 2.6 times the measured."}, "notes": ["BoltzTraP2 interpolated the bands from 11111 irreducible k-points. The sums over the Fermi surface are at 300 K, without spin–orbit coupling. The plasma frequency is Drude's, unscreened. All electrons are taken to have one mean free path λ, which isn't calculated. Correlations that make electrons heavier are left out."], "caution": "Some of these results are doubtful; see the notes after them.", "values": {"plasma_frequency_eV": 1.29, "rms_fermi_velocity_1e5_m_per_s": 3.47, "resistivity_times_mean_free_path_1e-16_ohm_m2": 111, "lowest_plasma_frequency_eV": 0.95, "highest_plasma_frequency_eV": 1.63, "resistivity_times_mean_free_path_along_best_axis_1e-16_ohm_m2": 72.8, "resistivity_times_mean_free_path_along_worst_axis_1e-16_ohm_m2": 198}, "structure": {"cell": {"a": 13.663, "b": 4.864, "c": 10.453, "beta": 114.77}, "sites": [["Ba", "2a", 0, 0, 0], ["Ba", "4i", 0.3058, 0, 0.3462], ["In", "4i", 0.0152, 0, 0.6538], ["In", "4i", 0.2434, 0, 0.9272], ["Bi", "4i", 0.4057, 0, 0.7147]], "relaxed_in": "r²SCAN+rVV10", "starting_structure": "a calculated one from the Alexandria database"}, "ground_state": {"method": "r²SCAN+rVV10", "program": "dft", "energy_above_hull_meV_per_atom": 83, "magnetic_order": "none"}, "notes_on_the_results": {"notes": ["The plasma frequency is 1.63 eV at 20° from c, 1.21 along b and 0.95 at 20° from the normal to the bc plane, with a root mean square of 1.29. On their own k-mesh, these sums have 0.19 states per eV and atom at the Fermi level.", "The resistivity times λ is 72.8 × 10⁻¹⁶ Ω m² at 20° from c, 120 along b and 198 at 20° from the normal to the bc plane, with a harmonic mean of 111.", "In this method it has few carriers, whose number rests on a slight overlap of the bands, so these figures are only rough."]}, "run_times": {"this_property": ["r²SCAN+rVV10 single point with band energies, 15 runs (9 atoms, 144 k-points): from 11 s (bands at 72 k-points) to 88 s (bands at 2,778 k-points) on 16 vCPUs (AMD EPYC), summing to 12 min.", "BoltzTraP2, band interpolation and Boltzmann transport, 4 runs (9 atoms, 5 bands): from 2 s (72 irreducible k-points) to 10 s (1,411 irreducible k-points) on 4 vCPUs (AMD EPYC), summing to 17 s.", "BoltzTraP2, band interpolation and Boltzmann transport, 2 runs (9 atoms, 5 bands): 37 s (3,818 irreducible k-points) and 4.7 min (11,111 irreducible k-points) on 32 vCPUs (AMD EPYC).", "Together these used 6.0 vCPU-hours."]}}